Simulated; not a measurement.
{"formula": "LuNiO3", "space_group": "P2_1/c", "property": "lattice thermal conductivity", "of": {"temperature_K": 600}, "method": {"name": "the phonons' Boltzmann equation with three-phonon, four-phonon and isotope scattering but none by spins, and wave-like tunnelling between branches, on forces from r²SCAN+U", "program": "The DFT code, phono3py 4.13 and FourPhonon 1.3, with our own scripts for the force constants", "known_error": "In our test of r²SCAN near 300 K on 44 crystals that are bonded in three dimensions, it lay typically 13% above single crystals' measured values and 50% above polycrystals', and one in ten was off by a factor of 2. None of those was a metal or a magnet, or held hydrogen."}, "notes": ["The conductivity is a mean over directions, for the perfect lattice as it is at 0 K, whether or not that survives to this temperature.", "The forces are those of the ferromagnetic state that was calculated, at 0 K. Heat that the spins carry is left out, and so is their scattering of phonons. That scattering would lower the lattice's part, above all where the spins are disordered. In our test at 300 K, MnF₂, MnO and MnTe, and NiO and Fe₂O₃ with a U, came out at 0.7 to 1.4 times their measured conductivities, but Cr₂O₃ at 3.4 times.", "The strongest bonds set the cubic forces' share, which says little of a loosely held atom.", "The carriers' medians are weighted by the heat that each mode carries, and that of the free path needn't be the product of the other two. These medians follow whichever modes still carry the heat, so more scattering can raise them.", "Branches are counted from the lowest at each wavevector.", "The phonons' mesh has 315 wavevectors, and a listed mode's share of the heat is that of all its equivalent wavevectors together. The modes nearest Γ also stand for the longer waves that the mesh misses, so their shares, and those of the lowest frequencies, depend on the mesh.", "Tunnelling between branches is in the conductivity, and is left out of the shares of the heat and of the medians.", "The grains' walls are taken to scatter every phonon. The values by axis within one grain have the bulk crystal's tunnelling.", "The heat capacity and the diffusivity too are the vibrations' alone.", "Wavevectors q are in the reciprocal axes of the conventional cell.", "The remaining notes are on the crystal's structure and ground state.", "The measured crystal that matches it was made under high pressure, and may be only metastable at normal pressure.", "In our tests on oxides of divalent Mn or Ni, the gap in r²SCAN with a U was mostly too narrow, by up to 1.8 eV.", "r²SCAN+U can choose the wrong magnetic order, or give one to a crystal that really has none."], "caution": "Some of these results are doubtful; see the notes after them.", "values": {"conductivity_W_per_m_K": 3.1, "conductivity_by_axis_W_per_m_K": {"a": 2.9, "b": 3.4, "c": 3.0}, "principal_conductivities_W_per_m_K": [2.9, 3.1, 3.4], "isotopically_pure_conductivity_W_per_m_K": 3.1, "conductivity_in_100_nm_grains_W_per_m_K": 2.6, "conductivity_by_axis_within_one_100_nm_grain_W_per_m_K": {"a": 2.4, "b": 2.8, "c": 2.5}, "frequency_below_which_heat_is_carried_in_100_nm_grains_cm-1": {"50%": 72, "90%": 289}, "percent_of_heat_by_the_lowest_three_branches_in_100_nm_grains": 63, "lattice_thermal_diffusivity_mm2_per_s": 0.83, "isochoric_heat_capacity_MJ_per_m3_K": 3.76, "heat_carriers": {"median_free_path_nm": 17, "median_speed_km_per_s": 2.7, "median_lifetime_ps": 5.9, "percent_of_heat_capacity_that_carries_half_the_heat": 0.55}, "frequency_below_which_heat_is_carried_cm-1": {"50%": 63, "90%": 261}, "percent_of_heat_by_frequency_cm-1": {"0 to 50": 31, "50 to 100": 43, "100 to 150": 6, "150 to 200": 2, "200 to 250": 6, "250 to 300": 3, "300 to 350": 1, "350 to 400": 1, "400 to 450": 1, "over 450": 4}, "percent_of_heat_by_branch": {"1": 24, "2": 22, "3": 25, "4": 3, "5": 1, "6": 1, "7 to 60": 24}, "modes_that_carry_the_most_heat": [{"branch": 3, "at": "q = (0, 1/7, 0)", "equivalent_wavevectors": 2, "frequency_cm-1": 50, "speed_km_per_s": 5.5, "lifetime_ps": 13, "percent_of_heat": 4.1}, {"branch": 3, "at": "q = (1/9, 0, 0)", "equivalent_wavevectors": 2, "frequency_cm-1": 49, "speed_km_per_s": 5.2, "lifetime_ps": 15, "percent_of_heat": 3.9}, {"branch": 3, "at": "q = (0, 1/7, 1/5)", "equivalent_wavevectors": 4, "frequency_cm-1": 74, "speed_km_per_s": 5.0, "lifetime_ps": 8.5, "percent_of_heat": 3.4}, {"branch": 3, "at": "q = (1/9, 0, −1/5)", "equivalent_wavevectors": 2, "frequency_cm-1": 46, "speed_km_per_s": 5.3, "lifetime_ps": 12, "percent_of_heat": 3.1}, {"branch": 3, "at": "q = (1/9, 1/7, 0)", "equivalent_wavevectors": 4, "frequency_cm-1": 72, "speed_km_per_s": 5.1, "lifetime_ps": 6.0, "percent_of_heat": 2.5}, {"branch": 1, "at": "q = (1/9, 1/7, −1/5)", "equivalent_wavevectors": 4, "frequency_cm-1": 35, "speed_km_per_s": 2.7, "lifetime_ps": 19, "percent_of_heat": 2.3}, {"branch": 2, "at": "q = (0, 1/7, 0)", "equivalent_wavevectors": 2, "frequency_cm-1": 32, "speed_km_per_s": 3.5, "lifetime_ps": 16, "percent_of_heat": 2.1}, {"branch": 3, "at": "q = (0, 0, 1/5)", "equivalent_wavevectors": 2, "frequency_cm-1": 52, "speed_km_per_s": 5.1, "lifetime_ps": 8.2, "percent_of_heat": 2.0}], "heat_capacity_weighted_anharmonic_linewidth_percent_of_frequency": 4.0, "cubic_forces_at_classical_thermal_displacements_percent_of_harmonic": 22, "four_phonon_percent_of_heat_carrying_phonons_scattering": 13, "tunnelling_percent_of_conductivity": 21}, "structure": {"cell": {"a": 5.107, "b": 5.483, "c": 8.932, "beta": 124.67}, "sites": [["Lu", "4e", 0.2272, 0.0776, 0.7494], ["Ni", "2a", 0, 0, 0], ["Ni", "2d", 0.5, 0, 0.5], ["O", "4e", 0.143, 0.187, 0.4458], ["O", "4e", 0.2604, 0.7028, 0.4422], ["O", "4e", 0.3696, 0.0373, 0.2567]], "relaxed_in": "r²SCAN+U (U = 2.4 eV on Ni)", "starting_structure": "a measured one from the Crystallography Open Database"}, "ground_state": {"method": "r²SCAN+U", "program": "dft", "energy_above_hull_meV_per_atom": 0, "magnetic_order": "ferromagnetic"}, "notes_on_the_results": {"notes": ["The force constants were fitted to the forces in 66 randomly displaced supercells, without the long-range forces of Born charges, which couldn't be calculated.", "The direction of the lowest principal value lies 19° from a.", "The conductivity would be 13% higher without four-phonon scattering, and unchanged in the relaxation-time approximation.", "Our own correction for the longest sound waves, which phono3py's mesh samples poorly, gives 14% of the conductivity.", "Tunnelling isn't calculated again for the mean values without four-phonon scattering, with one isotope of each element and in grains, but is held at 0.65 W/(m K).", "By the fitted force constants, the lowest optical mode at Γ is 80 cm⁻¹, with 84% of its kinetic energy on Lu; and the lowest mode of the waves that double the cell, at q = (0, 0, 1/2), is 64 cm⁻¹, moving the atoms mostly along a, with 72% of its kinetic energy on Lu, 15% on Ni and 14% on O.", "A separate calculation of its harmonic spectrum, by frozen waves, found no imaginary mode at its own wavevectors."]}, "run_times": {"this_property": ["Drawing of randomly displaced supercells: 2 s on 4 vCPUs (Intel Xeon).", "r²SCAN+U single point, 74 runs (spin-polarised): from 92 s (60 atoms, 30 k-points) to 11 min (100 atoms, 48 k-points) on 16 vCPUs, summing to 5.3 h.", "PBEsol+U single point, 12 runs (20 atoms, spin-polarised): from 11 s (24 k-points, light settings) to 35 s (54 k-points) on 4 vCPUs (AMD EPYC), summing to 4.2 min.", "PBEsol+U single point (20 atoms, 192 k-points, spin-polarised): 23 s on 16 vCPUs (AMD EPYC).", "PBEsol+U search for the lowest filling of the orbitals, 2 runs (20 atoms, 12 k-points, spin-polarised, light settings): 17 to 41 s each on 4 vCPUs (AMD EPYC).", "PBEsol+U relaxation, 2 runs (20 atoms, spin-polarised): 29 s (96 k-points, 8 steps) and 70 s (420 k-points, 5 steps) on 16 vCPUs (AMD EPYC).", "PBEsol+U single point with band energies, 4 runs (20 atoms, 420 k-points, spin-polarised): from 32 s (bands at 82 k-points) to 59 s (bands at 203 k-points) on 16 vCPUs, summing to 3.1 min.", "phono3py and FourPhonon, phonon Boltzmann transport with three-phonon scattering and randomly sampled four-phonon processes, after a fit of force constants to given forces (20 atoms, 315 three-phonon q-points): 4.1 min on 16 vCPUs (Intel Xeon).", "Together these used 87 vCPU-hours."]}}